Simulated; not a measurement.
{"material": "amorphous Si₆₉Al₁₆Ti₁₅ oxide", "family": "silicate glasses and oxynitrides", "design": {"base": "Si", "second": "Al", "second_percent": 16, "third": "Ti", "third_percent": 15, "fourth": null, "fourth_percent": 0, "nitrogen": 0}, "nominal_atomic_percent": {"Al": 5.48, "O": 65.75, "Si": 23.63, "Ti": 5.14}, "method": "One cell of this glass, which learned potentials quenched from the melt and DFT then relaxed. One cell's values scatter about the glass's. Springs kept the hot anions from pairing. So fast a quench leaves more disorder than a real glass has, and the composition may really crystallise or unmix. VASP then calculated the cells in r²SCAN+rVV10 at one k-point, without spin. A cell counts as relaxed if no force is over 0.15 eV/Å. A learned potential proposes how the ions follow a strain or a field, and directions in which it slides are pinned. That can leave one cell's modulus a fifth too high. The moduli are Voigt's averages, an upper bound. Neighbours are counted within 1.32 times the cation's usual distance to its three nearest anions, and their means are over the cations. The mean bond length averages each kind of bond's median. The formation energy is from the elements' crystals and molecules, whose runs had their own cutoff and k-meshes, with no correction. The electrons' responses are plain r²SCAN's. The spectrum is of independent electrons on a finer mesh, with the empty bands raised by HSE06's shift. Tauc's line is fitted where α is 30,000 to 100,000 per cm, and no gap is given where it ends well below the cells' lowest transitions. The index is at 633 nm, from ε∞ in a finite field, with that spectrum's dispersion.", "check_against_measurements": {"summary": "Against measurements on dense films and bulk glasses of oxides and oxynitrides, this method's mean error, and its root-mean-square error in a change, were: density 1% low and 5% (45 cases); Young's modulus 18% low and 21% (29 cases); index 1% high and 3% (34 cases); dielectric constant κ 3% low and 37% (76 cases); Tauc gap 13% low and 23% (31 cases, and 1 with no value). Over amorphous materials of all sorts, they were 1% high and 2% for 50 bond lengths, and 1% high and 13% for 53 coordination numbers. No formation energy or thermal conductivity was compared.", "properties": {"density": {"bar": "met", "least_change_taken_as_resolved": "12%"}, "Young's modulus": {"bar": "missed, with an error in a change of 21% (23% among films), against a bar of 11% and 64% for predicting no change", "least_change_taken_as_resolved": "26%"}, "refractive index": {"bar": "missed, with an error in a change of 4.1% among films, against a bar of 3.5% and 19% for predicting no change", "least_change_taken_as_resolved": "7%"}, "dielectric constant κ": {"bar": "missed, with an error in a change of 37% (45% among films), against a bar of 15% and 90% for predicting no change", "least_change_taken_as_resolved": "57%"}, "Tauc gap": {"bar": "missed, with an error in a change of 23%, against a bar of 9% and 39% for predicting no change", "least_change_taken_as_resolved": "26%"}, "mean bond length": {"bar": "missed, with an error in a change of 2.7% among films, against a bar of 2% and 22% for predicting no change", "least_change_taken_as_resolved": "4%"}, "mean coordination number": {"bar": "missed, with an error in a change of 13% (15% among films), against a bar of 10% and 69% for predicting no change", "least_change_taken_as_resolved": "17%"}}}, "atoms_in_the_cell": {"Al": 6, "O": 67, "Si": 24, "Ti": 5}, "density_g_per_cm3": 2.337, "youngs_modulus_gpa": 71.002, "mean_coordination": 4.114, "mean_bond_length_angstrom": 1.679, "formation_energy_ev_per_atom": -3.021, "static_dielectric_constant": 4.883, "refractive_index": 1.55, "tauc_gap_ev": 4.908, "bulk_modulus_gpa": 45.996, "shear_modulus_gpa": 28.567, "electronic_dielectric_constant": 2.36, "hse06_gap_between_levels_at_gamma_ev": 4.511, "failures": [], "structure_from_the_learned_potential": {"cubic_cell_side_angstrom": 11.493, "positions_angstrom": {"Al": [[9.216, 5.362, 5.016], [8.063, 2.685, 3.85], [10.429, 4.847, 7.461], [3.569, 8.327, 1.822], [0.538, 2.003, 2.254], [10.82, 2.489, 8.51]], "O": [[9.583, 3.529, 4.533], [9.582, 10.586, 6.985], [0.516, 2.297, 4.206], [7.889, 8.509, 1.008], [6.893, 2.682, 5.084], [3.456, 2.471, 8.774], [3.224, 0.187, 7.612], [2.005, 9.725, 8.984], [9.859, 4.289, 1.431], [3.879, 11.246, 0.604], [5.274, 4.928, 3.66], [4.216, 2.307, 0.653], [0.2, 6.199, 1.647], [3.841, 2.791, 3.545], [9.56, 3.722, 8.792], [2.153, 1.365, 10.894], [8.676, 9.211, 10.165], [10.38, 8.458, 5.422], [9.911, 1.201, 5.52], [4.548, 9.251, 9.714], [8.858, 10.995, 0.832], [3.01, 0.329, 4.654], [2.516, 9.526, 6.352], [10.673, 1.09, 1.813], [6.796, 6.395, 2.105], [11.485, 4.961, 10.947], [5.164, 1.671, 6.839], [0.892, 7.083, 3.952], [7.535, 3.889, 2.541], [3.081, 9.511, 3.046], [0.013, 5.652, 8.504], [7.356, 2.653, 7.715], [1.683, 6.948, 10.147], [0.84, 7.767, 7.021], [2.588, 4.913, 4.01], [0.796, 3.574, 1.619], [8.68, 4.833, 6.844], [0.859, 2.804, 9.125], [7.448, 0.433, 6.242], [5.232, 4.431, 10.833], [10.571, 8.44, 2.625], [5.303, 8.45, 1.289], [3.108, 8.68, 0.176], [6.557, 10.383, 11.248], [3.308, 6.945, 2.773], [3.783, 4.659, 1.557], [2.692, 3.932, 10.732], [7.748, 4.6, 11.465], [7.56, 5.588, 4.578], [7.115, 4.978, 9.03], [10.576, 6.018, 6.106], [9.771, 7.862, 7.921], [2.11, 1.236, 2.082], [6.441, 6.777, 11.018], [9.928, 6.066, 3.591], [0.649, 11.216, 7.302], [8.518, 2.171, 0.616], [2.955, 7.142, 5.426], [2.743, 2.441, 6.215], [8.341, 1.252, 2.961], [11.048, 3.218, 6.725], [10.881, 9.855, 9.149], [10.239, 0.922, 8.701], [3.292, 7.536, 8.05], [10.618, 7.399, 10.315], [0.541, 10.429, 4.16], [8.949, 10.534, 4.434]], "Si": [[8.061, 4.031, 8.118], [10.715, 2.554, 5.245], [6.7, 1.869, 6.443], [2.092, 10.574, 7.641], [0.254, 6.238, 9.979], [9.952, 8.554, 9.415], [3.074, 1.129, 0.741], [3.867, 4.366, 3.139], [8.432, 3.709, 1.072], [6.623, 7.522, 0.981], [11.083, 6.917, 2.952], [6.772, 5.295, 3.259], [6.594, 5.226, 10.55], [2.406, 6.539, 4.019], [10.698, 11.03, 8.074], [2.24, 2.635, 9.864], [2.431, 7.85, 6.769], [8.907, 11.422, 5.781], [3.656, 1.72, 7.371], [10.781, 7.546, 6.681], [9.094, 0.937, 1.56], [8.036, 9.827, 0.045], [3.992, 3.845, 0.188], [11.371, 4.738, 1.034]], "Ti": [[4.796, 9.854, 11.328], [2.296, 10.2, 4.42], [10.436, 9.55, 4.036], [2.529, 2.024, 4.477], [2.867, 8.322, 9.758]]}}, "structure_relaxed_by_dft": {"cubic_cell_side_angstrom": 11.513, "positions_angstrom": {"Al": [[9.227, 5.371, 5.037], [8.079, 2.697, 3.862], [10.459, 4.854, 7.473], [3.574, 8.354, 1.821], [0.547, 1.994, 2.252], [10.845, 2.494, 8.512]], "O": [[9.593, 3.535, 4.549], [9.6, 10.603, 6.988], [0.512, 2.3, 4.212], [7.906, 8.515, 1.024], [6.909, 2.699, 5.094], [3.473, 2.477, 8.793], [3.221, 0.2, 7.612], [2.016, 9.753, 9.001], [9.884, 4.296, 1.431], [3.89, 11.263, 0.591], [5.283, 4.908, 3.658], [4.208, 2.312, 0.652], [0.201, 6.199, 1.664], [3.8, 2.79, 3.541], [9.585, 3.729, 8.794], [2.159, 1.369, 10.897], [8.717, 9.229, 10.204], [10.402, 8.475, 5.43], [9.942, 1.193, 5.524], [4.554, 9.264, 9.723], [8.854, 11.012, 0.855], [2.976, 0.33, 4.679], [2.509, 9.552, 6.366], [10.688, 1.088, 1.827], [6.796, 6.395, 2.109], [11.512, 4.974, 10.97], [5.176, 1.679, 6.846], [0.898, 7.105, 3.96], [7.558, 3.898, 2.55], [3.084, 9.544, 3.037], [0.012, 5.67, 8.518], [7.379, 2.665, 7.719], [1.698, 6.957, 10.164], [0.839, 7.786, 7.028], [2.598, 4.94, 4.03], [0.804, 3.571, 1.625], [8.699, 4.85, 6.858], [0.865, 2.806, 9.126], [7.473, 0.446, 6.242], [5.237, 4.451, 10.874], [10.582, 8.444, 2.634], [5.308, 8.452, 1.284], [3.114, 8.696, 0.17], [6.57, 10.364, 11.256], [3.319, 6.972, 2.778], [3.767, 4.667, 1.564], [2.691, 3.941, 10.746], [7.759, 4.592, 11.493], [7.575, 5.599, 4.584], [7.133, 4.98, 9.057], [10.594, 6.029, 6.122], [9.793, 7.879, 7.94], [2.103, 1.209, 2.06], [6.464, 6.784, 11.043], [9.958, 6.067, 3.62], [0.647, 11.238, 7.304], [8.531, 2.168, 0.633], [2.961, 7.174, 5.435], [2.747, 2.46, 6.235], [8.364, 1.26, 2.986], [11.066, 3.221, 6.731], [10.908, 9.875, 9.152], [10.258, 0.928, 8.701], [3.292, 7.569, 8.063], [10.656, 7.418, 10.333], [0.542, 10.452, 4.173], [8.967, 10.549, 4.43]], "Si": [[8.079, 4.042, 8.131], [10.73, 2.556, 5.249], [6.715, 1.877, 6.451], [2.093, 10.6, 7.651], [0.264, 6.247, 9.996], [9.984, 8.573, 9.434], [3.072, 1.124, 0.729], [3.861, 4.369, 3.146], [8.455, 3.713, 1.083], [6.633, 7.53, 0.989], [11.104, 6.925, 2.967], [6.781, 5.298, 3.267], [6.608, 5.228, 10.579], [2.416, 6.567, 4.025], [10.714, 11.051, 8.077], [2.245, 2.643, 9.871], [2.431, 7.879, 6.778], [8.928, 11.438, 5.78], [3.671, 1.733, 7.386], [10.798, 7.559, 6.692], [9.108, 0.935, 1.581], [8.056, 9.833, 0.058], [3.987, 3.855, 0.193], [11.402, 4.741, 1.039]], "Ti": [[4.804, 9.867, 11.342], [2.296, 10.213, 4.423], [10.459, 9.566, 4.037], [2.509, 2.033, 4.512], [2.873, 8.339, 9.771]]}}, "run_times": ["melt and quench on the learned potential PET-MAD-S 1.6 (with VASP's single points, to correct its pressure), 6 runs (100 to 102 atoms): 3,544 to 5,283 s each on 4 vCPUs (Intel Xeon).", "r²SCAN+rVV10 relaxation in VASP, 6 runs (100 to 102 atoms): 348 to 1,664 s each on 16 vCPUs (AMD EPYC, Intel Xeon).", "r²SCAN response to a field in VASP, 4 runs (100 to 102 atoms): 905 to 2,235 s each on 16 vCPUs (AMD EPYC, Intel Xeon).", "r²SCAN response to a field in VASP (again, by damped steps, as the Born charges had missed their sum rule), 4 runs (100 to 102 atoms): 2,521 to 3,232 s each on 16 vCPUs (AMD EPYC).", "r²SCAN+rVV10 force constants in VASP, 4 runs (100 to 102 atoms): 647 to 859 s each on 16 vCPUs (AMD EPYC, Intel Xeon).", "r²SCAN+rVV10 elastic constants in VASP, 6 runs (100 to 102 atoms): 823 to 2,060 s each on 16 vCPUs (AMD EPYC, Intel Xeon).", "HSE06 levels in VASP, 4 runs (100 to 102 atoms): 133 to 216 s each on 16 vCPUs (AMD EPYC, Intel Xeon).", "r²SCAN optical spectrum in VASP, 4 runs (100 to 102 atoms): 474 to 1,013 s each on 16 vCPUs (AMD EPYC, Intel Xeon)."]}